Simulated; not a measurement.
{"formula": "NiInZrSe3", "space_group": "Cmcm", "property": "magnetic ground state among collinear orders", "method": {"name": "r²SCAN", "program": "dft", "known_error": "On metals of V to Ni other than oxides and halides in our tests, it told rightly whether a magnet has a net moment or is an antiferromagnet in 82 of 96, made strong magnets' net moments 14% too large on average, and gave moments to 13 of 22 that have no magnetic order. Its competing phases and elements may have used any of our builds. Put on one zero, their energies agreed within 0.13 meV per atom in nine of ten, but about one magnetic run in fifty ended in another state."}, "notes": ["The moments are spins alone, and a site's is that within a sphere whose radius is about 0.4 of its atom's shortest bond.", "Plain r²SCAN's moments in the antiferromagnetic metals that we tested were about right where the measured ones are large, but 1 to 2 μB too high where those are about 2 μB or less. Plain r²SCAN also gives moments, small or large, to many metals that have no magnetic order.", "Without a U, r²SCAN can turn an insulating sulfide or selenide with moments into a metal, as r²SCAN did GaV₄S₈ in our tests, though most such metals had no gap in HSE06 either."], "caution": "Some of these results are doubtful; see the notes after them.", "values": {"magnetic_order": "antiferromagnetic", "kind_of_order_is_decided_in_this_method": true, "net_moment_μB_per_formula_unit": 0.0, "site_moments_μB": {"Ni": [0.59, -0.59]}, "list_of_orders": [{"order": "spins opposed in half of the Ni–Ni pairs at 3.73 Å, none at 5.08 Å, all at 7.46 Å and 1/4 at 7.47 Å (0.5 μB on Ni)", "energy_meV_per_magnetic_atom": -1.9}, {"order": "parallel spins", "energy_meV_per_magnetic_atom": 0}, {"order": "the ground state's order (spins opposed in all of the Ni–Ni pairs at 3.73 Å, all at 5.08 Å, none at 7.46 Å and half at 7.47 Å)", "energy_meV_per_magnetic_atom": 0.7}, {"order": "spins opposed in half of the Ni–Ni pairs at 3.73 Å, all at 5.08 Å, all at 7.46 Å and 1/4 at 7.47 Å (0.4 μB on Ni)", "energy_meV_per_magnetic_atom": 2.2}]}, "structure": {"cell": {"a": 3.71, "b": 14.626, "c": 10.034}, "sites": [["Ni", "4c", 0, 0.4675, 0.25], ["In", "4c", 0, 0.7551, 0.25], ["Zr", "4a", 0, 0, 0], ["Se", "4c", 0, 0.0698, 0.25], ["Se", "8f", 0, 0.3705, 0.0587]], "relaxed_in": "r²SCAN", "starting_structure": "a calculated one from the Alexandria database"}, "ground_state": {"method": "r²SCAN", "program": "dft", "energy_above_hull_meV_per_atom": 90}, "notes_on_the_results": {"notes": ["By their coarse meshes of k-points, the list's energies can be several meV off.", "Spins are opposed in all of the Ni–Ni pairs at 3.71 Å and in all at 5.11 Å. The spins form alternating (112) layers, 2.9 Å apart.", "This is the lowest state found from 12 collinear starts. The list's distances and energies, per Ni, are from rougher runs with fewer k-points, on the structure relaxed from parallel spins. With the two compared states relaxed and with the full k-points, this state lies 4.8 meV per Ni below parallel spins. The order that is lowest in the list ends 2.2 meV per Ni above this one. The list leaves out further states, from +3.2 up."]}}